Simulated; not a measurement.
{"property": "core-level binding energies and their shifts (XPS)", "surface": "α-cristobalite SiO₂(101) with 4.9 single silanols per nm²", "species": "What this step leaves on the surface.", "step": "Oxidant's insertion, on α-cristobalite SiO₂(101) with 4.9 single silanols per nm²: first AlMe₂(OiPr) monomer binds at O–H and loses Me as CH₄; and in this step O₃ enters a C–H bond of the grafted group's Me", "equation": "O–AlMe(OiPr)* + O₃ → O–Al(OiPr)(CH₂–OOOH)*", "notation": "A star marks what is bound to the surface. The atoms before a grafted atom count the surface's hydrogens that its ligands have taken, and it may be bonded to more. Me is methyl and OiPr is isopropoxo.", "molecules": ["AlMe₂(OiPr), isopropoxodimethylaluminium (DMAI)", "O₃, ozone"], "structure_from": "r²SCAN+rVV10 in our DFT code relaxed it, after a search with a learned potential. In that functional the step's energy is -2.35 eV, where a negative one is downhill. That doesn't show that the step occurs, and the product may have lower forms.", "series": ["Core levels after a step on several surfaces: first AlMe₂(OiPr) monomer binds at X–H and loses Me as CH₄; and in this step O₃ enters a C–H bond of the grafted group's Me, changing the surface", "Core levels after a step on α-cristobalite SiO₂(101) with 4.9 single silanols per nm²: first a precursor of Al binds at O–H and loses Me as CH₄; and in this step O₃ enters a C–H bond of the grafted group's Me, changing the rest of the precursor", "Core levels after a step on α-cristobalite SiO₂(101) with 4.9 single silanols per nm²: first AlMe₂(OiPr) monomer binds at O–H and loses Me as CH₄; and in this step O₃ enters a C–H bond of the grafted group's L, changing which ligand L reacts"], "slab": "The slab was cut from the bulk crystal, with two sheets of tetrahedra. Its lowest layers are held at the bulk's places, and their cut bonds are capped with H. Its top was annealed with the learned potential PET-MAD-S 1.6, and r²SCAN+rVV10 then chose among several forms. Here its cell has 68 O, 32 Si, 25 H, Al and 4 C in all, on 1.63 nm², which makes 0.61 of the added species per nm².", "definition": "A binding energy is the energy that takes one electron out of that atom's core shell, with the other electrons relaxed and the nuclei held, as in the main line of an X-ray photoelectron spectrum (XPS). It counts from the clean face's vacuum level, with the substrate's own lines held where they are on the clean face, as spectra are aligned in practice. A measured spectrum counts from the sample's Fermi level, and so lies several eV lower, so it's the distances between the lines here, the substrate's included, that compare with one. A shift is this line less the other, so that a positive one is a higher binding energy. Its initial-state part is the change in the depth of the shell's Kohn–Sham level without a hole, and its final-state part is the rest, which is negative where the hole is better screened. Satellites, multiplets and vibrations are left out.", "method": "Plane-wave PAW DFT in VASP 6.6.1, in r²SCAN, HSE06 and PBEsol, all on that one structure, with a cutoff of 450 eV, real-space projectors, Gaussian smearing of 0.05 eV, the Γ point, and the Coulomb kernel cut off across the vacuum. The PAW files are O, Si_GW, H, Al_GW and C. Each energy is the difference of two self-consistent total energies, with and without the hole (ΔSCF). The hole is spherical and has no spin, and the rest of the core is frozen. The runs have no spin. The electron leaves the slab. Our own classical correction turns the thin slab, with a hole in every cell, into a thick solid with one hole. It treats the hole as a charge in a layered dielectric (after Komsa and Pasquarello, Phys. Rev. Lett. 110, 095505, 2013), whose permittivity is the slab's own answer to a field in r²SCAN. With a hole the bands' fillings are held, with few or no empty bands, so VASP's warnings of too few bands and of their order are expected. The energy is minimised until a step gains under 3 meV, or for at most 16 steps (twice, if those still gain over 30), in PBEsol from the ground state's orbitals, and then in each other functional from the last one's. That aims at the state which grows out of the ground state, though where the hole pulls an empty level down, electrons can drift into it. Charges are Bader's, from critic2, and count the hole's own. They're only a rough guide to a shift, since a hole makes its atom's basin swell, and the border between two atoms of one element moves easily. So a species' gain of Bader electrons overstates what the hole draws from the slab, most of all where its atom is bonded to the surface. A bond here is a distance within about 0.4 Å of the sum of two covalent radii. For H that is 0.3 Å, so a line's fragment may be named without an H that bridges to the surface.", "scale": "The calculation gives only differences, so each functional is made to match one measured line of each element, which no shift depends on: Al 2p3/2 at 72.7 eV from the Fermi level in aluminium (as given by Preobrajenski et al., 2021), with HSE06 made to match r²SCAN on AlCl3 gas instead; O 1s at 539.9 eV in H2O gas (as given by Ozaki et al., 2016); C 1s at 290.84 eV in CH4 gas (as given by Wang and Chong, 2025); Si 2p3/2 at 107.1 eV in SiH4 gas (our estimate from the 107.3 eV that Ozaki et al., 2016 give for Si 2p, which we take for the doublet's centre). ", "known_errors": "Our lab check was on OH, water and small molecules on oxides, half of them on TiO₂. r²SCAN missed 14 measured shifts between two lines of one element in one sample by 0.30 eV on average, or 11% of their mean size (HSE06 by 0.31 eV and PBEsol by 0.29 eV), and by 1.1 at most, and had the right sign in 14 of the 14 of 0.2 eV or more. It missed 4 distances between lines of unlike elements by 0.34 eV on average, or 0.16% (HSE06 by 0.26 eV and PBEsol by 0.53 eV), and by 0.5 at most. That met our own marks. It had no case like this one, with such a species on this sort of substrate, so these values' errors may be larger. The scale of Al is set in a metallic crystal, and carries over to other materials less well. On such scales r²SCAN's binding energies of gases were off from measurements by -0.1 to +0.1 eV for Sn, -1.2 to -0.3 eV for Ti, -1.1 to -0.3 eV for Cr, +0.3 to +0.4 eV for Fe and +0.2 to +0.9 eV for Co (at most 0.3%), and no other element was tested. A distance between such a line and another element's has that error too, and shifts between like compounds should be surer. On the molecules by which we chose the PAW files, r²SCAN's shifts differed on average from those of all-electron PySCF, whose whole core relaxes, by 0.15 eV for Al (6%; 6 molecules; 0.09 eV in the final-state part alone), 0.03 eV for O (2%; 8 molecules; 0.05 eV in the final-state part alone), 0.05 eV for C (1%; 10 molecules; 0.03 eV in the final-state part alone) and 0.18 eV for Si (7%; 6 molecules; 0.11 eV in the final-state part alone). In tests on a few insulators and semiconductors, a line moved by 0.03 eV on average and 0.16 at most with the holes twice as far apart, at the same coverage (21 holes, in PBEsol); by 0.03 eV on average and 0.10 at most with a thicker slab (9 holes, in PBEsol); by 0.01 eV on average and 0.08 at most with a finer k-mesh (15 holes, in PBEsol); by 0.03 eV on average and 0.13 at most with a cutoff of 600 eV and exact projectors (9 holes, in r²SCAN). Between our thin slabs of one compound, the distance of the substrate's own lines from each other varies by up to about 0.4 eV (0.7 in SrTiO₃). No shift of a surface species from a free molecule was checked against measurements, and such a one also has the error of the face's vacuum level. The lines are for this coverage, and include the field of the species in the other cells. In three PBEsol tests outside metals, a quarter of the coverage moved a line by 0.14 to 0.37 eV, or 14 to 27% of the species' change to the vacuum level. A line also depends on its structure: bonds 0.02 Å shorter moved one molecule's Hf 4f by 0.22 eV.", "substrate": {"about": "Its own lines are of a hole on one atom near the clean slab's middle, which is only 4 Å under its outermost atoms, moved by their initial-state shifts to the mean of that element's atoms there.", "binding_energy_eV": {"Si 2p3/2": {"r²SCAN": 108.64, "HSE06": 108.69, "PBEsol": 108.4}, "O 1s": {"r²SCAN": 537.97, "HSE06": 537.95, "PBEsol": 537.94}}, "electronic_permittivity_in_the_slab's_middle_in_r²SCAN": 2.2, "change_of_the_vacuum_level_from_the_clean_face's_in_r²SCAN_eV": -0.24}, "lines": [{"line": "Al 2p3/2", "atom": "Al1", "which_is": "Al in C4H10AlO4, bonded to O and C, and to 2 O of the surface", "atoms_like_it_with_itself": 1, "bond_lengths_ang": {"O": [1.73], "C": [1.99], "surface O": [1.72, 1.89]}, "height_over_the_clean_face's_outermost_heavy_atom_ang": 0.8, "binding_energy_eV": {"r²SCAN": 79.71, "HSE06": 79.69, "PBEsol": 79.55}, "shifts": [{"from": "free AlMe2(OiPr)'s Al bonded to O and 2 C", "eV": {"r²SCAN": 0.27, "HSE06": 0.26, "PBEsol": 0.18}, "initial-state_part_in_r²SCAN_eV": 0.93, "final-state_part_in_r²SCAN_eV": -0.66}], "in_r²SCAN": {"bader_charge_without_and_with_the_hole_e": [2.43, 2.78], "species'_gain_of_bader_electrons_with_the_hole": 0.24, "correction_for_the_hole's_images_already_included_eV": 2.17}}, {"line": "O 1s", "atom": "O2", "which_is": "O in C4H10AlO4, bonded to H and O", "atoms_like_it_with_itself": 1, "bond_lengths_ang": {"H": [0.98], "O": [1.49]}, "hydrogen_bonds": ["accepted from O, 1.51 Å from the H", "donated to O, 2.09 Å from the H"], "height_over_the_clean_face's_outermost_heavy_atom_ang": 1.3, "doubt": "Its energy was slow to settle, probably as electrons drifted into a level that the hole pulls down. So every functional's value may include some or all of that transfer, and a measured line may be split, or lie higher. ", "binding_energy_eV": {"r²SCAN": 539.33, "HSE06": 539.57, "PBEsol": 539.26}, "shifts": [{"from": "the substrate's own line", "eV": {"r²SCAN": 1.36, "HSE06": 1.62, "PBEsol": 1.32}, "initial-state_part_in_r²SCAN_eV": 2.13, "final-state_part_in_r²SCAN_eV": -0.77}, {"from": "free O3's O bonded to O", "eV": {"r²SCAN": -2.41, "HSE06": -2.18, "PBEsol": -2.51}, "initial-state_part_in_r²SCAN_eV": -0.46, "final-state_part_in_r²SCAN_eV": -1.95}], "in_r²SCAN": {"bader_charge_without_and_with_the_hole_e": [-0.68, -0.58], "species'_gain_of_bader_electrons_with_the_hole": 0.14, "correction_for_the_hole's_images_already_included_eV": 2.21}}, {"line": "C 1s", "atom": "C3", "which_is": "C in C4H10AlO4, bonded to H, O and 2 C", "atoms_like_it_with_itself": 1, "bond_lengths_ang": {"H": [1.1], "O": [1.43], "C": [1.52, 1.52]}, "height_over_the_clean_face's_outermost_heavy_atom_ang": 2.2, "binding_energy_eV": {"r²SCAN": 291.89, "HSE06": 291.93, "PBEsol": 291.9}, "shifts": [{"from": "free AlMe2(OiPr)'s C bonded to H, O and 2 C", "eV": {"r²SCAN": -0.01, "HSE06": 0.0, "PBEsol": -0.04}, "initial-state_part_in_r²SCAN_eV": 0.59, "final-state_part_in_r²SCAN_eV": -0.6}], "in_r²SCAN": {"bader_charge_without_and_with_the_hole_e": [0.56, -0.55], "species'_gain_of_bader_electrons_with_the_hole": 0.08, "correction_for_the_hole's_images_already_included_eV": 2.29}}, {"line": "O 1s", "atom": "O4", "which_is": "O in C4H10AlO4, bonded to C and Al", "atoms_like_it_with_itself": 1, "bond_lengths_ang": {"C": [1.43], "Al": [1.73]}, "hydrogen_bonds": ["accepted from O, 1.60 Å from the H"], "height_over_the_clean_face's_outermost_heavy_atom_ang": 1.3, "binding_energy_eV": {"r²SCAN": 536.91, "HSE06": 536.88, "PBEsol": 537.02}, "shifts": [{"from": "the substrate's own line", "eV": {"r²SCAN": -1.06, "HSE06": -1.07, "PBEsol": -0.92}, "initial-state_part_in_r²SCAN_eV": -0.83, "final-state_part_in_r²SCAN_eV": -0.23}, {"from": "free AlMe2(OiPr)'s O bonded to C and Al", "eV": {"r²SCAN": 0.12, "HSE06": 0.13, "PBEsol": 0.1}, "initial-state_part_in_r²SCAN_eV": 0.75, "final-state_part_in_r²SCAN_eV": -0.63}], "in_r²SCAN": {"bader_charge_without_and_with_the_hole_e": [-1.37, -0.78], "species'_gain_of_bader_electrons_with_the_hole": 0.12, "correction_for_the_hole's_images_already_included_eV": 2.22}}, {"line": "O 1s", "atom": "O5", "which_is": "O in C4H10AlO4, bonded to O and C", "atoms_like_it_with_itself": 1, "bond_lengths_ang": {"O": [1.39], "C": [1.48]}, "hydrogen_bonds": ["accepted from O, 1.94 Å from the H"], "height_over_the_clean_face's_outermost_heavy_atom_ang": 1.9, "binding_energy_eV": {"r²SCAN": 540.0, "HSE06": 540.05, "PBEsol": 540.11}, "shifts": [{"from": "the substrate's own line", "eV": {"r²SCAN": 2.03, "HSE06": 2.1, "PBEsol": 2.17}, "initial-state_part_in_r²SCAN_eV": 2.37, "final-state_part_in_r²SCAN_eV": -0.34}, {"from": "free O3's O bonded to O", "eV": {"r²SCAN": -1.75, "HSE06": -1.7, "PBEsol": -1.66}, "initial-state_part_in_r²SCAN_eV": -0.21, "final-state_part_in_r²SCAN_eV": -1.54}], "in_r²SCAN": {"bader_charge_without_and_with_the_hole_e": [-0.52, -0.28], "species'_gain_of_bader_electrons_with_the_hole": 0.12, "correction_for_the_hole's_images_already_included_eV": 2.24}}, {"line": "O 1s", "atom": "O6", "which_is": "O in C4H10AlO4, bonded to 2 O", "atoms_like_it_with_itself": 1, "bond_lengths_ang": {"O": [1.39, 1.49]}, "height_over_the_clean_face's_outermost_heavy_atom_ang": 2.4, "doubt": "Its energy was slow to settle, probably as electrons drifted into a level that the hole pulls down. So every functional's value may include some or all of that transfer, and a measured line may be split, or lie higher. ", "binding_energy_eV": {"r²SCAN": 541.12, "HSE06": 541.44, "PBEsol": 541.15}, "shifts": [{"from": "the substrate's own line", "eV": {"r²SCAN": 3.15, "HSE06": 3.48, "PBEsol": 3.21}, "initial-state_part_in_r²SCAN_eV": 3.53, "final-state_part_in_r²SCAN_eV": -0.38}, {"from": "free O3's O bonded to 2 O", "eV": {"r²SCAN": -6.18, "HSE06": -6.09, "PBEsol": -6.1}, "initial-state_part_in_r²SCAN_eV": -4.06, "final-state_part_in_r²SCAN_eV": -2.12}], "in_r²SCAN": {"bader_charge_without_and_with_the_hole_e": [-0.03, 0.05], "species'_gain_of_bader_electrons_with_the_hole": 0.16, "correction_for_the_hole's_images_already_included_eV": 2.23}}, {"line": "C 1s", "atom": "C7", "which_is": "C in C4H10AlO4, bonded to 2 H, O and Al", "atoms_like_it_with_itself": 1, "bond_lengths_ang": {"H": [1.09, 1.1], "O": [1.48], "Al": [1.99]}, "height_over_the_clean_face's_outermost_heavy_atom_ang": 2.3, "binding_energy_eV": {"r²SCAN": 291.02, "HSE06": 291.13, "PBEsol": 291.09}, "shifts": [{"from": "free AlMe2(OiPr)'s C bonded to 3 H and Al", "eV": {"r²SCAN": 1.44, "HSE06": 1.51, "PBEsol": 1.42}, "initial-state_part_in_r²SCAN_eV": 2.2, "final-state_part_in_r²SCAN_eV": -0.76}], "in_r²SCAN": {"bader_charge_without_and_with_the_hole_e": [-0.23, -0.83], "species'_gain_of_bader_electrons_with_the_hole": 0.11, "correction_for_the_hole's_images_already_included_eV": 2.27}}, {"line": "C 1s", "atom": "C8", "which_is": "C in C4H10AlO4, bonded to 3 H and C", "atoms_like_it_with_itself": 2, "bond_lengths_ang": {"H": [1.09, 1.09, 1.09], "C": [1.52]}, "height_over_the_clean_face's_outermost_heavy_atom_ang": 1.5, "binding_energy_eV": {"r²SCAN": 289.97, "HSE06": 289.98, "PBEsol": 289.95}, "shifts": [{"from": "free AlMe2(OiPr)'s C bonded to 3 H and C", "eV": {"r²SCAN": -0.33, "HSE06": -0.32, "PBEsol": -0.37}, "initial-state_part_in_r²SCAN_eV": 0.38, "final-state_part_in_r²SCAN_eV": -0.71}], "in_r²SCAN": {"bader_charge_without_and_with_the_hole_e": [0.04, -1.09], "species'_gain_of_bader_electrons_with_the_hole": 0.05, "range_of_the_like_atoms'_initial-state_shifts_from_this_one_eV": [0.0, 0.07], "correction_for_the_hole's_images_already_included_eV": 2.23}}, {"line": "O 1s", "atom": "O9", "which_is": "surface O bonded to H and Si, and to Al of the species", "atoms_like_it_with_itself": 1, "bond_lengths_ang": {"H": [1.03], "Si": [1.67], "species Al": [1.89]}, "hydrogen_bonds": ["donated to O, 1.51 Å from the H"], "height_over_the_clean_face's_outermost_heavy_atom_ang": 0.0, "binding_energy_eV": {"r²SCAN": 539.34, "HSE06": 539.34, "PBEsol": 539.24}, "shifts": [{"from": "the substrate's own line", "eV": {"r²SCAN": 1.36, "HSE06": 1.39, "PBEsol": 1.3}, "initial-state_part_in_r²SCAN_eV": 1.28, "final-state_part_in_r²SCAN_eV": 0.08}], "in_r²SCAN": {"bader_charge_without_and_with_the_hole_e": [-1.55, -0.9], "correction_for_the_hole's_images_already_included_eV": 2.1}}, {"line": "O 1s", "atom": "O10", "which_is": "surface O bonded to Si, and to Al of the species", "atoms_like_it_with_itself": 1, "bond_lengths_ang": {"Si": [1.59], "species Al": [1.72]}, "height_over_the_clean_face's_outermost_heavy_atom_ang": -0.3, "binding_energy_eV": {"r²SCAN": 536.94, "HSE06": 536.89, "PBEsol": 536.95}, "shifts": [{"from": "the substrate's own line", "eV": {"r²SCAN": -1.04, "HSE06": -1.06, "PBEsol": -0.99}, "initial-state_part_in_r²SCAN_eV": -0.93, "final-state_part_in_r²SCAN_eV": -0.11}], "in_r²SCAN": {"bader_charge_without_and_with_the_hole_e": [-1.62, -0.89], "correction_for_the_hole's_images_already_included_eV": 2.05}}], "agreement_of_the_functionals": {"shifts_whose_sign_they_agree_on": 13, "shifts_whose_sign_they_disagree_on": 0, "other_shifts_within_0.1_eV_of_zero_in_one_or_more": 1, "their_mean_span": "0.14 eV, or 8% of the shifts' mean size"}, "clean_face's_top_atoms'_binding_energies_in_r²SCAN_eV": ["O bonded to H and Si, 0.3 Å deep: 538.52", "O bonded to 2 Si, 1.3 Å deep: 538.13", "O bonded to 2 Si, 1.9 Å deep: 538.04", "O bonded to 2 Si, 2.9 Å deep: 537.98"], "structure": {"about": "In Å, with z along the outward normal. The atoms with lines are numbered, and the rest of the species and the slab's nearest atoms follow.", "cell_ang": [[12.857, 0.0, 0.0], [-2.052, 12.692, 0.0], [0.0, 0.0, 23.0]], "atoms": ["Al1 0.00 0.00 0.00", "O2 3.25 -1.58 0.47", "C3 0.57 2.36 1.40", "O4 -0.28 1.64 0.49", "O5 1.15 -2.47 1.13", "O6 2.46 -2.23 1.55", "C7 0.27 -1.33 1.46", "C8 1.35 3.41 0.64", "O9 1.72 0.00 -0.79", "O10 -1.21 -0.45 -1.14", "H 3.50 -2.35 -0.07", "H -0.68 -1.85 1.66", "H 0.61 -0.96 2.43", "C -0.29 2.96 2.50", "H 0.32 3.50 3.22", "H -0.84 2.18 3.02", "H -1.01 3.65 2.06", "H 1.28 1.65 1.85", "H 1.95 2.97 -0.15", "H 0.67 4.14 0.19", "H 2.03 3.95 1.32", "H 2.37 -0.64 -0.31", "Si -1.61 -1.06 -2.56", "H -1.35 2.55 -0.26", "Si 2.12 0.65 -2.27", "H -0.54 9.20 -0.49", "O 0.17 9.07 -1.12", "O 5.63 -3.27 -0.74", "O 0.80 1.48 -2.62", "O -2.01 3.13 -0.75", "O -0.83 -2.46 -2.77", "O -1.15 0.00 -3.71", "O -0.36 4.76 -2.13", "O 2.36 -0.55 -3.32", "O 3.41 1.59 -2.13", "O -3.18 -1.42 -2.78", "O 4.54 -1.73 -2.55", "H 5.65 -4.23 -0.69", "Si 5.88 -2.58 -2.19", "Si -0.41 1.44 -3.71", "O 2.17 4.90 -2.83", "Si -1.65 3.77 -2.18", "Si -0.05 8.43 -2.60", "Si 0.70 5.52 -3.09"]}, "run_times": ["the ground state of a slab in VASP, in PBEsol and then r²SCAN and then HSE06, with its answer to a field (130 atoms): 1,728 s on 16 vCPUs (AMD EPYC).", "a core hole of a slab in VASP, in PBEsol and then r²SCAN and then HSE06, 10 runs (130 atoms): 688 to 1,511 s each on 16 vCPUs (AMD EPYC, Intel Xeon)."]}